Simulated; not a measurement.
{"formula": "ScCrB4", "space_group": "Pbam", "property": "magnetocrystalline anisotropy and orbital moments", "method": {"name": "r²SCAN with spin–orbit coupling, in the projected form, by second variation, summed by tetrahedra, without the spins' canting", "program": "dft", "known_error": "On 20 ferromagnetic metals in our tests, given their measured structures and orders, it had the measured easy direction for 16 and the anisotropy constant within a factor of two for 10, but another order can reverse its sign. r²SCAN has no unique form for spins that can tilt. On 60 random magnets with small cells, in the DFT code but with smearing, older PAW data and coarser k-meshes, the spin–orbit part in its multicollinear form, which we trust less, differed from the projected form's by a median of 21%, and had the other sign for 6."}, "notes": ["In the calculated order, spins are opposed in all of the Cr–Cr pairs at 2.40 Å and in none at 3.31 Å. The real crystal's pattern can be another.", "The anisotropy is for 0 K, and includes the dipolar energy. We haven't tested the orbital moments against measurements.", "The remaining notes are on the crystal's structure and ground state.", "r²SCAN can give a metal moments that are too large, or that the real one lacks, and can choose the wrong order."], "structure": {"cell": {"a": 5.806, "b": 11.205, "c": 3.312}, "sites": [["Sc", "4g", 0.1259, 0.1507, 0], ["Cr", "4g", 0.1289, 0.4166, 0], ["B", "4h", 0.0217, 0.6944, 0.5], ["B", "4h", 0.1158, 0.5487, 0.5], ["B", "4h", 0.1334, 0.9682, 0.5], ["B", "4h", 0.2111, 0.8141, 0.5]], "relaxed_in": "r²SCAN", "starting_structure": "a calculated one from the Open Quantum Materials Database"}, "values": {"anisotropy_constant_MJ_per_m3": 0.02, "anisotropy_energy_meV_per_magnetic_atom": 0.0068, "easy_axis": "a", "hard_axis": "c", "direction_is_clear_of_the_k_point_error": true, "orbital_moments_μB": {"spins along a": {"Cr": -0.013}, "spins along b": {"Cr": -0.012}}}, "ground_state": {"method": "r²SCAN", "program": "dft", "energy_above_hull_meV_per_atom": 0, "magnetic_order": "antiferromagnetic"}, "notes_on_the_results": {"notes": ["Spin–orbit coupling is added to the collinear state by second variation. In r²SCAN the spin moments within atomic spheres are Cr ±1.44 μB.", "The easiest direction is a. Spins along b cost 0.0068 meV per magnetic atom more, and along c, the hardest, 0.0891. The barrier between the first two is K = 0.0203 MJ/m³, to within about 0.0091 from the k-points and how they are summed.", "In meV per magnetic atom, the energy along b less that along a is made of +0.0034 from spin–orbit coupling in second variation with smearing, +0.0003 from removing the smearing and +0.0031 from the dipolar fields between the atoms (without a sample's shape). Half the change in each element's spin–orbit energy is Sc +0.0004, Cr +0.0028, B +0.0000. That splits what two elements cause together equally between them, and would add up to the first part if second order were exact.", "Orbital moments are means over a site's atoms, projected on orthogonalised (Löwdin) atomic orbitals, in second variation, and positive where parallel to the atom's spin.", "The dipolar part is summed over the spin density of the run without spin–orbit coupling. It leaves out each atom's field on itself, taking an atom to be all the points that lie nearest to it. With touching spheres as the atoms, it would be +0.0034 meV per magnetic atom, in place of +0.0031.", "In its projected form, r²SCAN sees the spin density only along the direction that is being tested, so a tilt of the spins away from that direction has no exchange field. Symmetry lets the spins cant when they lie along some of these directions. The projected form leaves out the energy of that canting, which can exceed the whole anisotropy, and reverse its sign.", "The finest k-mesh has 1,728 points. The directions' energies are summed on it by tetrahedra, which have no smearing but converge more slowly with the k-mesh. The density, the spin and orbital moments and the elements' shares have a Gaussian smearing of 0.1 eV. The PAW data and the cutoff, of 528 eV, are the defaults of the DFT code."]}, "run_times": {"this_property": ["r²SCAN single point (24 atoms, 216 k-points, spin-polarised): 51 s on 8 vCPUs (Intel Xeon).", "NumPy and SciPy, dipolar sum over the spin density: 10 s on 8 vCPUs (Intel Xeon).", "r²SCAN single point with force-theorem magnetic anisotropy, continued from the converged state (24 atoms, 216 k-points, 1,728-point k-mesh for the non-self-consistent bands, spin-polarised): 7.4 min on 8 vCPUs (Intel Xeon).", "Together these used 67 vCPU-minutes."]}}